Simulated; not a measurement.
{"formula": "CaRhSn5", "space_group": "P4/mmm", "property": "Mössbauer parameters", "of": {"nucleus": "119Sn"}, "method": {"name": "r²SCAN", "program": "dft", "known_error": "In our tests its isomer shifts missed 27 measured ones by 0.12 mm/s on average, and its splittings were typically a quarter off, and too large for tin(II)."}, "notes": ["The parameters are for atoms at rest. Velocities are for the γ ray of 23.87 keV. The splitting has the sign of eQVzz, for the excited level's tabulated quadrupole moment Q of −132 mb (Stone, IAEA, INDC(NDS)-0833, 2021). A site's number counts its element's sites in the structure's order.", "The isomer shift is against CaSnO₃ or SnO₂, from the density at the nucleus by a straight line that is fitted to the measured shifts of 27 sites. How well it ranks similar crystals hasn't been tested.", "Spin–orbit coupling is left out, which can move the gradients at and beside Sn. In our tests it moved some heavy elements' by next to nothing, and Bi's in Bi₂Se₃ by over half.", "The remaining notes are on the crystal's structure and ground state.", "r²SCAN puts grey tin, the reference for Sn, about 0.1 eV per atom too far below white tin, the metal (against the real difference in Mehl et al., arXiv:2010.07168). So a metal's formation energy can be about 0.1 eV too high for each Sn atom, as our fit to measured intermetallics also finds, with a wide scatter. That changes its energy above the hull only where elemental Sn is a competing phase."], "structure": {"cell": {"a": 4.672, "c": 7.791}, "sites": [["Ca", "1a", 0, 0, 0], ["Rh", "1b", 0, 0, 0.5], ["Sn", "1c", 0.5, 0.5, 0], ["Sn", "4i", 0, 0.5, 0.3053]], "relaxed_in": "r²SCAN", "starting_structure": "a calculated one from the Alexandria database"}, "values": {"sites": {"Sn1": {"isomer_shift_mm_per_s": 2.65, "quadrupole_splitting_mm_per_s": -1.17, "Vzz_1e21_V_per_m2": 14.1, "asymmetry": 0, "Vzz_axis": "along c"}, "Sn2": {"isomer_shift_mm_per_s": 2.29, "quadrupole_splitting_mm_per_s": -1.33, "Vzz_1e21_V_per_m2": 16.0, "asymmetry": 0.18, "Vzz_axis": "at right angles to c"}}, "mean_isomer_shift_mm_per_s": 2.37}, "ground_state": {"method": "r²SCAN", "program": "dft", "energy_above_hull_meV_per_atom": 79, "magnetic_order": "none"}, "notes_on_the_results": {"notes": ["By Löwdin's projections, Sn1's valence shell holds 1.58 s and 2.59 p electrons, of which the p orbital along the axis of Vzz holds 0.73 electrons, and the two across it 0.93 each on average; Sn2's valence shell holds 1.50 s and 2.54 p electrons, of which the p orbital along the axis of Vzz holds 0.74 electrons, and the two across it 0.90 each on average. These counts move charge from anions to cations, so they compare only between sites with like neighbours, and to about 0.03 electron. In our tests an imbalance of under 0.2 electron followed the gradient poorly. In a few test crystals an s electron was worth about +3.6 mm/s of shift, and a p electron −0.4."]}, "run_times": {"this_property": ["r²SCAN single point with electric field gradients (7 atoms, 2,268 k-points): 15 s on 16 vCPUs (Intel Xeon).", "r²SCAN single point with electric field gradients (7 atoms, 1,152 k-points): 32 s on 4 vCPUs (Intel Xeon).", "r²SCAN single point (7 atoms, 512 k-points): 24 s on 4 vCPUs (Intel Xeon).", "Together these used 7.7 vCPU-minutes."]}}